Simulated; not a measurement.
{"film": "amorphous InGaZnO₄ (cooled at 270 K/ps)", "defect": "an oxygen vacancy", "method": "Plane-wave PAW DFT in VASP 6.6.1, with the potentials In_d, Ga_d_GW, Zn, O and H, at 450 eV, in a periodic amorphous cell of about 72 metal atoms, made self-consistent at the one k-point (¼, ¼, ¼). Each run begins with a rough one in PBEsol, which in a charged cell gives a BRMIX warning, as it starts from neutral atoms. Every run is a single point at a structure that r²SCAN relaxed in our DFT code, in a cell that a learned potential had quenched. A defect's structure is a minimum from a search about one site. It needn't be the lowest there, nor its charge the stable one. The cell has one defect for about 100 O, and a uniform background cancels any charge. Its O are matched to the perfect film's by the least movement, which also names any vacant site, and a distance from the defect is from the nearest of that site and its H. r²SCAN and LAK are meta-GGAs, and HSE06 is a screened hybrid. A quadrupole coupling, as NMR sees it, is C_Q = eQV_zz/h, where V_zz is the largest principal value in size of the electric field gradient at the nucleus, with the atoms at rest and no spin. η is that tensor's asymmetry, from 0 to 1, and near 1 the sign of C_Q means little. Q is 2.85783 for ²H, −25.58 for ¹⁷O, 772 for ¹¹⁵In, 107 for ⁷¹Ga and 122 for ⁶⁷Zn, in mb (Pyykkö, Mol. Phys. 116, 1328, 2018), the last good to 8%. The cores are frozen, so their polarisation is left out. The atoms described are any H, any hydroxyl's O, the nearest metal to any H on metal and, where electrons are trapped, the nearby metal or pair of metals whose spheres gain most s electrons in r²SCAN. Beside an H, those must also match the metals that hold the electrons in our DFT code. If that leaves no O or no metal, the most changed one is added, which is that within 4 Å whose 1s level the defect moves most, up or down. In, Ga and Zn count as bonded to O within 2.65, 2.35 and 2.5 Å, and to H within 2.45, 2.2 and 2.25, and H to O within 1.3.", "film's_making": "The film is modelled by 8 cubic, periodic and stoichiometric cells of 168 atoms, with no surface and no hydrogen of their own. A learned potential cooled each from a melt, at 270 K/ps from 1,900 to 700 K, at no pressure. r²SCAN relaxed the cells to zero pressure, though a cube keeps a shear stress of about 1 GPa, and aged them: it put a vacancy (neutral, and +2) or a proton at each O, or a hydride beside each metal atom, relaxed, undid that and relaxed again, and kept any form that was over 0.04 eV lower with no O–O or metal–metal bond. A wider search can still find lower ones. A sputtered or ALD film isn't made so, and its structure may differ.", "known_errors": "Against PySCF's r²SCAN with all electrons in 11 small molecules, the gradients at In, Ga and Zn were on average 10 to 12% too small with the usual potentials, and 2 to 4% with semicore ones, which free the next s and p shells. With either they were about 4% too small at O, and 3% too large at H. In four cells of amorphous InGaZnO₄, semicore potentials raised In's by 10%, Ga's by 9% and Zn's by 4%. No value here is corrected for that. In five defects' cells with the usual potentials, a cutoff of 600 eV or four k-points moved an element's in r²SCAN by under 1% on average. No larger cell was tried, and no second code has repeated a film.", "lab_check": "Against seven measured couplings of Zn, Ga and O in crystalline oxides and hydroxides, r²SCAN's median miss was 20%, which misses our bar of 15%, LAK's 20% and HSE06's 18%. r²SCAN's were 20 to 26% too small at three Ga, 43% at the one Zn, and up to 17% too large at three O. With semicore potentials, which we tried afterwards, its median miss was 18%. We found none at In or H, or in a film.", "series": "Quadrupole couplings: oxygen vacancies in amorphous InGaZnO₄ (cooled at 270 K/ps)", "cell": {"name": "cell 4, site 79", "atoms_with_no_defect": "In24 Ga24 Zn24 O96", "side_Å": 12.87, "film's_density_g/cm³": 5.75}, "charge": "+2", "metals_about_the_vacant_site_in_the_perfect_film": "InGaZn2", "atoms_within_4_Å_of_the_defect_or_described_below,_by_their_numbers_in_this_cell,_xyz_in_Å": "the vacant site: 0.00 0.00 0.00; O 113: -0.40 2.04 -0.36; In 13: 0.85 1.16 -1.69; Ga 26: 1.05 -1.54 1.55; Zn 58: -1.90 1.42 0.56; Zn 61: -1.77 -0.88 -1.46; O 106: 1.36 -0.06 2.48; O 139: -0.94 0.32 -2.67; O 165: -0.58 -2.30 1.66; O 121: 1.53 -0.66 -2.57; O 81: -3.05 0.20 -0.32; O 73: 1.99 -2.45 0.32; O 87: -1.65 -2.67 -0.94; O 161: -1.51 1.77 2.40; In 12: 0.48 1.97 2.93; O 148: 2.61 2.31 -0.97; O 98: 3.75 -0.41 -0.61; Zn 52: 0.11 3.85 0.13; O 122: 1.46 3.21 1.56; Zn 67: -0.90 -3.81 0.40; In 4: 2.83 -2.07 -1.78; Ga 27: -2.02 -1.98 2.79", "nuclei": [{"nucleus": "¹⁷O of atom 106", "is": "the most changed O within 4 Å", "neighbours_(and_how_many_O_each_metal_has)": "Ga at 1.78 Å (3 O), Ga at 1.90 Å (4 O), In at 2.26 Å (5 O)", "from_the_defect_Å": 2.83, "in_the_perfect_film": "Ga at 1.84 Å (4 O), Ga at 1.86 Å (4 O), In at 2.18 Å (5 O)", "moved_from_there_Å": 0.11, "in_the_perfect_film_in_r²SCAN": {"C_Q_MHz": 5.94, "η": 0.46}, "C_Q_MHz": {"r²SCAN": 6.65, "LAK": 6.2, "HSE06": 6.88}, "η": {"r²SCAN": 0.64, "LAK": 0.64, "HSE06": 0.65}}, {"nucleus": "⁷¹Ga of atom 26", "is": "the most changed metal within 4 Å", "neighbours": "O at 1.78, 1.80 and 1.80 Å; nearest metal Ga at 3.17 Å", "from_the_defect_Å": 2.43, "in_the_perfect_film": "O at 1.84, 1.84, 1.88 and 1.88 Å; nearest metal Zn at 3.14 Å", "moved_from_there_Å": 0.58, "in_the_perfect_film_in_r²SCAN": {"C_Q_MHz": 7.9, "η": 0.97}, "C_Q_MHz": {"r²SCAN": 60.3, "LAK": 60.3, "HSE06": 62.7}, "η": {"r²SCAN": 0.2, "LAK": 0.2, "HSE06": 0.21}}], "other_atoms_within_4_Å": {"columns": "the atom (and its neighbours), its distance from the defect in Å, C_Q in MHz in the perfect film in r²SCAN, the same here in r²SCAN, LAK and HSE06, and η here in r²SCAN", "rows": ["O 113 (InZn2, was InZn3) 2.11 2.24 5.00 4.61 5.21 0.46", "In 13 (5 O, was 6 O) 2.22 -149 -197 -195 -212 0.96", "Zn 58 (3 O, was 4 O) 2.44 25.9 52.4 53.3 53.0 0.13", "Zn 61 (4 O) 2.46 -25.4 42.6 43.4 43.3 0.69", "O 139 (In2Zn2) 2.85 2.22 -2.00 -1.96 -1.96 0.52", "O 165 (Ga2Zn) 2.90 5.98 5.20 4.78 5.41 0.83", "O 121 (In3) 3.07 3.67 4.74 4.30 5.07 0.38", "O 81 (GaZn3) 3.07 -2.84 -3.03 -2.85 -3.18 0.94", "O 73 (InGa2) 3.17 5.22 5.97 5.67 6.18 0.85", "O 87 (InZn3) 3.28 2.40 2.79 2.69 2.89 0.92", "O 161 (InGaZn) 3.34 5.59 5.39 4.92 5.63 0.37", "In 12 (5 O) 3.56 -116 187 185 199 0.70", "O 148 (In3Ga) 3.62 2.58 2.57 2.36 2.70 0.15", "O 98 (InGaZn) 3.82 4.27 -4.47 -4.26 -4.65 0.93", "Zn 52 (4 O) 3.85 20.8 23.9 24.3 24.4 0.29", "O 122 (In2Zn2) 3.86 3.31 3.70 3.58 -3.90 0.97", "Zn 67 (4 O) 3.94 25.9 27.5 28.1 27.9 0.79", "In 4 (6 O) 3.94 180 258 255 272 0.21", "Ga 27 (4 O) 3.98 12.3 4.8 4.8 4.9 0.89"]}, "run_times": ["r²SCAN ground state, with core levels and field gradients, in VASP, 2 runs (167 to 168 atoms): 773 to 1,101 s each on 16 vCPUs (Intel Xeon).", "LAK ground state, with core levels and field gradients, in VASP (167 atoms): 653 s on 16 vCPUs (Intel Xeon).", "HSE06 ground state, with core levels and field gradients, in VASP (167 atoms): 3,456 s on 16 vCPUs (Intel Xeon)."]}